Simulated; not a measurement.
{"formula": "CoZn13", "space_group": "C2/m", "property": "electric field gradients and quadrupole couplings", "method": {"name": "r²SCAN", "program": "dft", "known_error": "In our tests on 74 crystals, 83 quadrupole couplings of various elements lay typically 10% from the measured ones, and within 25% four times in five, though small ones can be far off."}, "notes": ["The gradients are for atoms at rest. Vzz is the tensor's principal value of largest size. A coupling is the size of eQVzz/h, for the isotope's tabulated quadrupole moment Q (Stone, IAEA, INDC(NDS)-0833, 2021). A site's number counts its element's sites in the structure's order."], "values": {"sites": {"Co": {"Vzz_1e21_V_per_m2": -1.23, "asymmetry": 0.14, "Vzz_axis": "at 87° to its shortest bond (to Zn)", "isotope": "59Co", "quadrupole_coupling_size_MHz": 12.4, "highest_NQR_line_MHz": 2.66}, "Zn1": {"Vzz_1e21_V_per_m2": -8.62, "asymmetry": 0.3, "isotope": "67Zn", "quadrupole_coupling_size_MHz": 25.4, "highest_NQR_line_MHz": 7.49}, "Zn2": {"Vzz_1e21_V_per_m2": -5.48, "asymmetry": 0.32, "isotope": "67Zn", "quadrupole_coupling_size_MHz": 16.2, "highest_NQR_line_MHz": 4.76}, "Zn3": {"Vzz_1e21_V_per_m2": 2.16, "asymmetry": 0.31, "isotope": "67Zn", "quadrupole_coupling_size_MHz": 6.37, "highest_NQR_line_MHz": 1.88}, "Zn4": {"Vzz_1e21_V_per_m2": -5.11, "asymmetry": 0.63, "isotope": "67Zn", "quadrupole_coupling_size_MHz": 15.1, "highest_NQR_line_MHz": 4.24}, "Zn5": {"Vzz_1e21_V_per_m2": -4.8, "asymmetry": 0.45, "isotope": "67Zn", "quadrupole_coupling_size_MHz": 14.2, "highest_NQR_line_MHz": 4.1}}}, "structure": {"cell": {"a": 10.587, "b": 7.459, "c": 4.985, "beta": 100.81}, "sites": [["Co", "2a", 0, 0, 0], ["Zn", "2c", 0, 0, 0.5], ["Zn", "4i", 0.2219, 0, 0.8695], ["Zn", "4i", 0.3867, 0, 0.5662], ["Zn", "8j", 0.0765, 0.2928, 0.8162], ["Zn", "8j", 0.1766, 0.1798, 0.2995]], "relaxed_in": "r²SCAN", "starting_structure": "a measured one from the Crystallography Open Database"}, "ground_state": {"method": "r²SCAN", "program": "dft", "energy_above_hull_meV_per_atom": 0, "magnetic_order": "none"}, "notes_on_the_results": {"notes": ["By Löwdin's projections, Co's d orbitals hold 8.32 electrons, and dxy + dx²−y² − (dxz + dyz)/2 − dz² is −0.04, with z along the axis of Vzz. These counts move charge from anions to cations, so they compare only between sites with like neighbours, and to about 0.03 electron. A positive imbalance makes Vzz more positive, but uneven p orbitals, which aren't counted, often outweigh it.", "At Zn1, Zn2, Zn3, Zn4 and Zn5, a coarser mesh of k-points may change the gradient by up to a quarter, or by 0.04 × 10²¹ V/m² where it is small."]}, "run_times": {"this_property": ["r²SCAN single point with electric field gradients, 2 runs (14 atoms): 17 s (480 k-points) and 23 s (1,000 k-points) on 16 vCPUs (AMD EPYC).", "r²SCAN single point (14 atoms, 480 k-points): 34 s on 16 vCPUs (AMD EPYC).", "Together these used 20 vCPU-minutes."]}}